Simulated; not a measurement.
{"formula": "LaAg2InF8", "space_group": "P2/m", "property": "orbital make-up of the electronic states", "method": {"name": "r²SCAN, with Löwdin's projections of the states", "program": "our DFT code", "known_error": "In our tests on 61 crystals, our DFT code and VASP agreed within 0.05 eV on a centre and 1 point on a share nine times in ten, but another choice of orbitals often changes a share by 10 to 60% of itself, and typically moves a centre by 0.1 eV, or by 0.3 for an early metal's d and 0.7 for a metal's p."}, "notes": ["Our DFT code projects the states on free atoms' orbitals, made orthogonal by Löwdin's method, and our own script averages over energy, so counts and shares are approximate.", "A shell's centre is the mean energy of the middle 80% of its filled states, over all its element's atoms, and its marks are the means around their 10% and 90% points. Its count includes its share of the bonds, so a formally empty shell has one too.", "What a shell has below the lowest energy that is counted, as in the 2s bands of N, O and F, is left out, so its count can be short.", "Energies are from the valence-band top, and states are counted down to −12 eV, or −17 for In 5s. A shell may have gaps between its marks, so its centre is a mean and needn't be a level. Weight in a distant band can pull a mark far out, and the centre too.", "The shares of the highest filled and the lowest empty state are means over any states that are degenerate with them. Those within 0.3 eV can differ, since a flatter band nearby can outweigh that state.", "The d shell of La is wide enough to take in part of the neighbours' states, so its weight in the filled states can be too high.", "The f shell of La is empty in the free atom, so its count is mixed in from other states, and its weight in the filled states depends much on the projection.", "These states are calculated without spin–orbit coupling, which would split In 5p.", "The remaining notes are on the crystal's structure and ground state.", "r²SCAN puts Cu's and Ag's filled d levels too high, so such a compound's gap is typically 1 to 2 eV too narrow, and can close."], "caution": "Some of these results are doubtful; see the notes after them.", "structure": {"cell": {"a": 3.922, "b": 7.697, "c": 5.825, "beta": 91.8}, "sites": [["Ag", "2i", 0, 0.2724, 0], ["La", "1g", 0.5, 0, 0.5], ["In", "1h", 0.5, 0.5, 0.5], ["F", "2m", 0.0046, 0, 0.7367], ["F", "2n", 0.0265, 0.5, 0.2951], ["F", "4o", 0.4772, 0.2721, 0.7172]], "relaxed_in": "r²SCAN", "starting_structure": "a calculated one from the Alexandria database"}, "values": {"filled_shells": {"Ag 4d": {"electrons_per_atom": 10.0, "centre_eV": -0.54, "lower_mark_eV": -2.1, "upper_mark_eV": -0.1}, "La 5d": {"electrons_per_atom": 0.9, "centre_eV": -4.71, "lower_mark_eV": -5.3, "upper_mark_eV": -3.4}, "La 4f": {"electrons_per_atom": 0.2, "centre_eV": -3.84, "lower_mark_eV": -4.9, "upper_mark_eV": -2.7}, "In 5s": {"electrons_per_atom": 0.5, "centre_eV": -6.44, "lower_mark_eV": -6.7, "upper_mark_eV": -5.5}, "In 5p": {"electrons_per_atom": 0.5, "centre_eV": -4.94, "lower_mark_eV": -5.4, "upper_mark_eV": -3.2}, "F 2p": {"electrons_per_atom": 5.6, "centre_eV": -3.92, "lower_mark_eV": -5.2, "upper_mark_eV": -2.6}}, "shares_within_0.3_eV_of_the_valence_band_top_percent": {"Ag 4d": 84, "F 2p": 15, "the rest": 1}, "shares_within_0.3_eV_of_the_conduction_band_bottom_percent": {"In 5s": 25, "F 2p": 8, "In 5p": 1, "Ag 4d": 1, "the rest": 65}, "shares_of_the_highest_filled_state_percent": {"Ag 4d": 79, "F 2p": 20, "the rest": 1}, "shares_of_the_lowest_empty_state_percent": {"In 5s": 24, "F 2p": 6, "Ag 4d": 1, "the rest": 70}}, "ground_state": {"method": "r²SCAN", "program": "our DFT code", "energy_above_hull_meV_per_atom": 71, "magnetic_order": "none"}, "notes_on_the_results": {"notes": ["The rest of the states lies in shells that aren't named, such as most elements' outer s, or in no orbital, as between the atoms. At the conduction-band bottom it is so large that the named shells are a poor description. Most metals' empty p shells aren't projected on, so their neighbours' counts and shares take in part of that weight."]}, "run_times": {"this_property": ["Our DFT code, r²SCAN single point with density of states (12 atoms, 140 k-points, 1,120-point k-mesh for the density of states): 24 s on 16 vCPUs (AMD EPYC)."]}}